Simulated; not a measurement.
{"film": "Al3Ta", "face": "Al₃Ta(110)", "precursor": "Ta(CH3O)5", "co_reactants": ["AlCl3", "H2"], "about": "A calculated cycle of thermal atomic layer deposition (ALD), in growth on one face of the film itself, so it says nothing of nucleation on another material. Its values are calculated, and use a measurement only where they say so. The precursor and the process may never have been tried, and volatility wasn't calculated. * marks an adsorbed species, (g) a gas and (s) a solid. Formulas show which atoms are joined, and no multiple bonds.", "caveat": "In rev-vdW-DF2's tests of this slab with Cl, CO and an adatom, a finer k-mesh than the energies' moved an energy of adsorption by up to 0.01 eV (0.7%), a wider cell (where the site was the same) by 0.01 eV (0.6%), and more held layers by 0.04 eV (2.3%), where the percentages are of those energies' mean size.", "series": ["Thermal ALD on Al₃Ta(110) with AlCl3 and then H2, in which the metal's precursor changes", "Thermal ALD on Al₃Ta(110) from Ta(CH3O)5, in which the co-reactant changes", "Thermal ALD from Ta(CH3O)5 and AlCl3 and then H2, in which the film or its face changes"], "conditions": "Ta(CH3O)5 at 10 Pa for 2 s, then AlCl3 at 100 Pa for 10 s, then H2 at 100 Pa for 10 s, each followed by 5 s in vacuum. Single Ta(CH3O)5 units are in equilibrium with larger molecules, which are taken to land as such units with no barrier. Single AlCl3 units are in equilibrium with larger molecules, which are taken to land as such units with no barrier.", "method": {"slab": "The slab was cut from the crystal at rev-vdW-DF2's lattice (a = 3.846, c = 8.550 Å), and is 8.1 Å thick, with its lowest 57% of atoms held and Al outermost. In rev-vdW-DF2 it had the lowest surface energy of 23 endings of 9 low-index faces that aren't polar, each in its smallest cell, at chemical potentials midway between those of the film's equilibria with its two neighbouring solids.", "dft": "Plane-wave PAW DFT in our DFT code. Each adsorbed fragment and each step was calculated alone on a slab about 11 to 14 Å wide. Learned potentials proposed poses and paths, and rev-vdW-DF2 gave the structures and the adsorbates' harmonic vibrations. r²SCAN+rVV10, optB88-vdW and RPBE are single points on those. optB88-vdW is close kin to rev-vdW-DF2, so their agreement shows little. RPBE has no dispersion, and can leave a molecule unbound on those structures, which acts as a false barrier to its landing, so its kinetics means little for bulky precursors.", "network": "The steps were listed by rule: the loss of each ligand, the scissions of small fragments, chosen transfers of H and of ligands, and the ways to volatile products. A step outside that list may be faster. A metal complex or silane that any of our cycles doses is taken only in the pose in which it lands, even where a step makes it on the face. Some have a form that is lower by 0.2 to about 2 eV, so such a step can be far too slow. No step here joins C* to C2*, which can matter. The co-reactant by itself runs on all this cycle's steps, which depend on the precursor's ligands, so its own deposit, and whether growth counts as self-limited, can differ greatly between cycles on one face.", "rates": "Harmonic transition-state theory, on the adsorbates' own modes less a saddle's lowest, with those under 50 cm⁻¹ raised to that, and ideal gases with their full entropy. There's no tunnelling, and equivalent paths count once. Diffusion and a molecule's landing in its adsorbed state are assumed to have no barrier. An atom joins or leaves a solid, with no barrier, as a bare adatom. On a flat face a lone one usually lies well above the solid, so the last ligand may leave more easily at a real step or island. A metal atom can also do so with one of the face's O, as at a kink, and in a further run with one halogen. Either can give etching, which may or may not be real. Where DFT's layers of a compound film's own elements, or of Al or Zn, gather into islands, atoms also pass straight between those and the solids, which can speed etching as well as growth, though a step's values are a lone adatom's. Other atoms first have to leave theirs.", "simulation": "Our own mean-field rate equations, with 15 sites a nm² and nothing fitted to measurements, ran from the clean face for up to 100 cycles. Residues can go on building up for thousands, so even a growth that isn't marked as still changing may later fall, or stop. By-products never return, one with a metal, Si or B but no C or H leaves no faster than its vapour pressure in that functional allows (where it isn't also a reactant, and the calculated solids and 100 Pa of O2 can make it up; RPBE's is often many powers of ten above the others', and can give false etching), and the face keeps its structure. In a cycle, residues stay on top and block the face, and a solid that their chemical potentials favour is only noted. The precursor was also run by itself, on the steps that all its cycles on this face share, and once more with its metal's carbides, nitrides, oxides and phosphides free to grow and one atomic layer of the film within reach. Any carbon of its own can also become graphite, with no barrier, in a third such run, and in no other. In those three its own O, and its N except on a nitride, are crowded as its other fragments are. No other solid has a surface of its own, so the model can miss the growth of an oxide that ends a real window. The cycles ended sooner only where they repeated exactly, or were very slow to integrate. Any others are marked as still changing if their deposit varied by over 5% plus 0.005 atoms a nm² in the last 30, unless they swing. A swing's mean can depend on the time steps. The metal and each calculated compound of the film's two elements can grow, with no barrier to nucleation or to mixing, though a bare metal atom reaches a compound only through its pure solid, and one atomic layer of the earlier film can react in each cycle, or in the whole of a reactant's run by itself. Many windows rest on that depth. Bare foreign adatoms that are under 1e-20 a site name no solid, unless the face also holds islands of them, or bare carbon chains.", "crowding": "A fragment's binding weakens as in DFT's layers of it, or of one with the same two or more atoms other than H, and steeply beyond the densest, which a small cell can make too sharp for a large ligand. Any other, and NH3, is raised by the layer's spreading pressure times its van der Waals footprint, and if it's volatile by at most its binding. Any attraction in DFT's layers is left out, unless single atoms gather into islands. A gas with a calculated vapour pressure counts as volatile above 1e-4 Pa, a sharp switch that can itself start or stop the growth. Only this cycle's own layers lend their curves, so another cycle on this face may crowd the same fragment differently. A molecule that may lie on top of the layer takes almost no room, so one that evaporates slowly can pile up past a layer. A metal complex's saddle is raised as its reactants are, and any other by the mean of its two sides. There are no hydrogen bonds between unlike species, so NH3 and H2O are hindered too much. In 5678 of our rev-vdW-DF2 calculations of a fragment or a saddle in a layer of another, made after this rule was chosen, the mean rise was 0.52 eV, and 0.80 eV by this rule, whose mean error was 0.50 eV (77% of the rises' mean size). 40% of those layers were of O, CO, Cl or F, and 75% on pure metals. A full layer can jam, since a step's products need their whole size in it, which can give a false lack of growth. Growth can be very sensitive to those sizes: making one residue 7% smaller cut one cycle's a hundredfold, and giving fragments that differ only in H their own sizes, in place of one, moved some onsets by over 200 K, in several functionals alike. The model also assumes that H crowds only H, that bare metal atoms crowd only each other, that a co-reactant's own O, N, halogen, Si, B, Al or Zn species crowd only each other (but for O beside a halide or oxide precursor), and that all the rest crowd each other. In DFT's layers those groups do crowd each other. The assumption stands in for a real layer's defects and for reactions on top of it, so the groups' amounts can add up to more than a real face holds. One further run has a single group."}, "checks_against_measurements": ["This model missed our pass mark against published processes (70% of each outcome right, and temperatures within 50 K, better than guessing their median and 75% in order). So did an earlier version, whose cases guided its changes. It ran at its own doses, on flat faces, and is fitted to no case, but wasn't built blind to any. Growth counted, self-limited or not, at any temperature that the paper tried, unless one foreign solid stayed favoured. The figures are rev-vdW-DF2's. Its new cases are too few for a pass. Of 6 processes that grew the metal, it grew it in 3, but all of those are just old cases with one more dose. In 6 that grew an oxide or a nitride, it grew no metal, but nothing else either. For 7 precursors, its temperatures of decomposition were a mean 219 K from the published ones (42% of the absolute temperature; +162 K with its sign), or 120 K (23%; +40 K) if their carbon can become graphite, against 85 K for guessing their median. Many of the published ones are only upper bounds, and one is disputed. On the old cases, which are no test of the changes, it grew the metal in 19 of the 24 that did (RPBE in 4, and rev-vdW-DF2 in 2 if every adsorbate crowds every other), and wrongly in 3 of the 11 that didn't. It was off by 78 K (16%; +58 K) in 18 lowest reported temperatures of growth, against 47 K for guessing, and by 267 K (50%; +255 K) in 8 of decomposition, or 126 K (24%; +37 K) with graphite, against 86 K. Temperatures outside 50 to 650 °C count as those ends, and without graphite 9 of the 15 precursors didn't decompose below 650 °C. Most of the processes that grew the metal burn the ligands of Ru, Rh or Ir, and none confirms the model's growth from a chloride, or of a silicide or an aluminide.", "Against the tabulated enthalpies of 26 whole reactions of 12 precursors (halides, carbonyls and RuO₄), for each molecule of precursor, the mean absolute error was 1.57 eV (47% of the mean size) in rev-vdW-DF2, 1.59 (47%) in r²SCAN+rVV10, 1.94 (57%) in optB88-vdW and 1.76 (52%) in RPBE. Every one was too far uphill in every method, so the methods' spread doesn't show this error. VASP repeated three of them in all but RPBE, and was a further 0.05 to 0.36 eV uphill (2% to 13% of the error). In rev-vdW-DF2, 93 differences between them of over 0.3 eV (5.1 on average) were 15% off, and 95% had the right sign. So rev-vdW-DF2 missed our pass mark (0.5 eV and 15%). For 3 that burn two precursors' ligands, the mean absolute error was 5.53 eV (8.9% of the mean size) in rev-vdW-DF2, 4.46 (7.1%) in r²SCAN+rVV10, 5.67 (9.1%) in optB88-vdW and 4.88 (7.8%) in RPBE. So rev-vdW-DF2 missed our pass mark (the same).", "Against 15 barriers of small molecules on Ru, Rh, Ir and NiAl, derived from measurements (three are those of functionals that match molecular beams, one of them RPBE), the mean absolute error was 0.41 eV (46% of the mean size) in rev-vdW-DF2, 0.50 (55%) in r²SCAN+rVV10, 0.35 (39%) in optB88-vdW and 0.16 (18%) in RPBE. On average rev-vdW-DF2 put the 7 from the gas 0.56 eV (77%) too low, the 5 splittings on the surface 0.29 eV (31%) too low and the 3 recombinations 0.28 eV (22%) too high. In rev-vdW-DF2, 29 differences between them of over 0.2 eV (0.87 on average) were 58% off, and 86% had the right sign. So rev-vdW-DF2 missed our pass mark (0.2 eV and 25%, with differences under 50% off and 85% right in sign). RPBE met it. Trends between faces are barely tested. No measured case had a halogen, a precursor or a large ligand, or was on Mo or a silicide.", "Against 9 binding energies of H, O and small molecules on Ru, Rh and Ir, derived from measurements, the mean absolute error was 0.33 eV (29% of the mean size) in rev-vdW-DF2, 0.49 (43%) in r²SCAN+rVV10, 0.33 (29%) in optB88-vdW and 0.29 (25%) in RPBE. In rev-vdW-DF2, all of them were too strong. RPBE's error is mostly that of NH₃ and two alkanes, which it binds too weakly or not at all. In rev-vdW-DF2, 7 differences between them of over 0.2 eV (0.61 on average) were 25% off, and 100% had the right sign. So rev-vdW-DF2 missed our pass mark (0.2 eV and 25%, with differences under 50% off and 85% right in sign). Trends between faces are barely tested. No measured case had a halogen, a precursor or a large ligand, or was on Mo or a compound."], "this_network": {"fragments": 61, "steps": {"with a saddle": 85, "with no saddle on their lowest proposed path": 3, "with an estimated top": 2, "dropped, since a fragment of theirs falls apart by itself": 2}, "layers": 14}, "how_steps_are_given": "Each functional's list is the reaction energy and the barrier (electronic, in eV), and log10 of the rate constant per second at 200, 300 and 400 °C. All are for the bare face, and count from reactants that lie apart, so crowding changes them. A rate is the constant times each reactant's coverage, and a landing's is for one site at its dose's pressure. The bonds and the prefactor are rev-vdW-DF2's, and the prefactor goes with the electronic barrier at 300 °C. The lists of fastest steps rank only scissions, chosen transfers and desorption, and not additions or most other reverse steps, which may be faster.", "cycle": {"simulation": "rev-vdW-DF2's at 400 °C", "outcome": "no growth of Al3Ta, with solid Ta2O5 favoured", "route": "A closed route for one unit of film, which doesn't run at any useful rate. It's pieced together from the commonest steps in any of that simulation's cycles, with a preference for taking up a co-reactant and for ordinary by-products.", "net": {"reaction": "Ta(CH3O)5(g) + 4 [AlCl3]2(g) + 7 H2(g) → Al3Ta(s) + 5 Al(CH3O)Cl2(g) + 14 HCl(g)", "electronic energy, and free energy at 200, 300 and 400 °C with each gas at 1 bar, in eV": {"rev-vdW-DF2": [17.64, 12.08, 10.95, 9.85], "r²SCAN+rVV10": [18.79, 13.23, 12.1, 11.0], "optB88-vdW": [18.92, 13.36, 12.23, 11.13], "RPBE": [15.76, 10.2, 9.07, 7.96]}, "agreement": "The functionals agree on the sign at 300 °C, where they differ by up to 3.16 eV, or 29% of its mean size.", "by_other_methods": {"about": "Enthalpy at 298 K, partly from measurement. The gases and the solid's free atoms are in each method, in Gaussians, with rev-vdW-DF2's vibrations. The atoms condense by their elements' measured enthalpies of sublimation (CRC Handbook, 2000), and a compound forms from its elements in rev-vdW-DF2. It has no spin–orbit coupling, whose lowering of a heavy atom would put deposition further downhill. No rate or simulation uses it. Against the tabulated enthalpies of 12 reductions of gaseous halides and oxides by H₂, the mean absolute error was 0.46 eV (20% of the mean size) in ωB97M-V, 0.55 (23%) in ωB97M(2) and 0.35 (15%) in CCSD(T). So ωB97M-V missed our pass mark (0.5 eV and 15%). On the 26 reactions by which the slabs' methods were checked, the mean absolute error was 0.72 eV (21% of the mean size) in ωB97M-V, 0.85 (25%) in ωB97M(2) and 0.32 (9.4%) in CCSD(T). On the 3 that burn ligands, the mean absolute error was 1.68 eV (2.7% of the mean size) in ωB97M-V, 1.68 (2.7%) in ωB97M(2) and 0.32 (2.1%) in CCSD(T) (on the 1 that gave a value). No scored case had Rh or Ir.", "enthalpy_at_25_°C_eV": {"CCSD(T)": 18.13, "ωB97M-V": 17.97, "ωB97M(2)": 18.18}}}, "doses": [{"dose": "Ta(CH3O)5", "sum": "5/3 Al3Ta(s) + Ta(CH3O)5(g) + 10 Cl* → 8/3 Ta(s) + 5 Al(CH3O)Cl2*", "steps": [{"step": "Ta(CH3O)5(g) → Ta(CH3O)5*", "rev-vdW-DF2": [-3.4, 0.0, 3.6, 3.6, 3.6], "r²SCAN+rVV10": [-3.8, 0.0, 3.1, 3.6, 3.6], "optB88-vdW": [-3.54, 0.0, 3.4, 3.6, 3.6], "RPBE": [-1.38, 0.0, 3.6, 3.6, 3.6]}, {"step": "Ta(CH3O)5* → Ta(CH3O)4* + CH3O*", "note": "Its lowest proposed path had no saddle. Any further barrier is the height of a pose on that path over the lowest one.", "rev-vdW-DF2": [-0.17, 0.41, 7.0, 7.7, 8.2], "r²SCAN+rVV10": [-0.06, 0.47, 6.3, 7.2, 7.8], "optB88-vdW": [-0.15, 0.41, 7.0, 7.8, 8.3], "RPBE": [-0.06, 0.75, 3.3, 4.7, 5.7], "log10_prefactor": 11.3}, {"step": "Ta(CH3O)4* → Ta(CH3O)3* + CH3O*", "rev-vdW-DF2": [0.37, 1.05, 3.3, 5.3, 6.6], "r²SCAN+rVV10": [0.45, 1.19, 1.8, 4.0, 5.5], "optB88-vdW": [0.36, 1.04, 3.4, 5.3, 6.7], "RPBE": [0.22, 0.64, 7.6, 8.8, 9.6], "bonds_at_the_saddle": "Ta–O 3.21 Å", "log10_prefactor": 14.5}, {"step": "Ta(CH3O)3* → Ta(CH3O)2* + CH3O*", "rev-vdW-DF2": [0.34, 5.7, 7.1, 8.0], "r²SCAN+rVV10": [0.44, 0.87, 4.3, 5.9, 7.0], "optB88-vdW": [0.38, 0.72, 5.9, 7.2, 8.1], "RPBE": [0.09, 0.64, 6.7, 7.9, 8.7], "bonds_at_the_saddle": "Ta–O 3.14 Å", "log10_prefactor": 13.5}, {"step": "Ta(CH3O)2* → Ta(CH3O)* + CH3O*", "rev-vdW-DF2": [0.27, 0.65, 5.5, 6.7, 7.6], "r²SCAN+rVV10": [0.24, 4.6, 6.0, 7.0], "optB88-vdW": [0.24, 0.61, 5.9, 7.1, 7.9], "RPBE": [0.0, 0.75, 4.4, 5.8, 6.8], "bonds_at_the_saddle": "Ta–O 3.03 Å", "log10_prefactor": 12.4}, {"step": "Ta(CH3O)* → Ta* + CH3O*", "rev-vdW-DF2": [0.57, 1.0, 1.3, 3.1, 4.4], "r²SCAN+rVV10": [0.8, 1.25, -1.4, 0.9, 2.5], "optB88-vdW": [0.54, 0.96, 1.7, 3.4, 4.7], "RPBE": [0.89, 1.33, -2.2, 0.3, 2.0], "bonds_at_the_saddle": "Ta–O 2.81 Å", "log10_prefactor": 11.9}, {"step": "Ta* → Ta(s)", "reaction_energy_eV": {"rev-vdW-DF2": -2.2, "r²SCAN+rVV10": -2.41, "optB88-vdW": -2.14, "RPBE": -2.03}}, {"step": "1/3 Al3Ta(s) → 1/3 Ta(s) + Al*", "times": "5", "reaction_energy_eV": {"rev-vdW-DF2": 0.67, "r²SCAN+rVV10": 0.83, "optB88-vdW": 0.65, "RPBE": 0.67}}, {"step": "Al* + CH3O* → Al(CH3O)*", "times": "5", "rev-vdW-DF2": [0.31, 0.58, 6.8, 7.8, 8.6], "r²SCAN+rVV10": [0.3, 0.7, 5.5, 6.7, 7.6], "optB88-vdW": [0.31, 0.57, 6.9, 7.9, 8.7], "RPBE": [0.36, 0.53, 7.3, 8.3, 9.0], "bonds_at_the_saddle": "Al–O 2.63 Å", "log10_prefactor": 12.9}, {"step": "Al(CH3O)* + Cl* → Al(CH3O)Cl*", "times": "5", "rev-vdW-DF2": [-0.76, 0.0, 13.0, 13.1, 13.0], "r²SCAN+rVV10": [-0.93, 0.0, 13.0, 13.1, 13.1], "optB88-vdW": [-0.77, 0.0, 13.0, 13.1, 13.0], "RPBE": [-0.82, 0.0, 12.9, 12.9, 12.8], "bonds_at_the_saddle": "Al–Cl 3.69 Å", "log10_prefactor": 13.1}, {"step": "Al(CH3O)Cl* + Cl* → Al(CH3O)Cl2*", "times": "5", "rev-vdW-DF2": [-0.58, 0.0, 12.7, 12.7, 12.7], "r²SCAN+rVV10": [-0.65, 0.0, 12.6, 12.6, 12.6], "optB88-vdW": [-0.6, 0.0, 13.0, 13.0, 12.9], "RPBE": [-0.47, 0.0, 12.8, 12.8, 12.7], "bonds_at_the_saddle": "Al–Cl 4.23 Å", "log10_prefactor": 12.7}]}, {"dose": "AlCl3", "sum": "8/3 Ta(s) + 4 [AlCl3]2(g) + 5 Al(CH3O)Cl2* → 8/3 Al3Ta(s) + 5 Al(CH3O)Cl2(g) + 24 Cl*", "steps": [{"step": "[AlCl3]2(g) → 2 AlCl3*", "times": "4", "rev-vdW-DF2": [-3.37, 0.0, 4.6, 3.9, 2.5], "r²SCAN+rVV10": [-3.44, 0.0, 4.7, 4.5, 3.7], "optB88-vdW": [-3.31, 0.0, 4.7, 4.1, 2.8], "RPBE": [-1.99, 0.0, 2.6, 1.1, 0.0]}, {"step": "Al(CH3O)Cl2* → Al(CH3O)Cl2(g)", "times": "5", "rev-vdW-DF2": [2.83, 2.83, -11.6, -6.5, -3.0], "r²SCAN+rVV10": [3.02, 3.02, -13.6, -8.1, -4.4], "optB88-vdW": [2.84, 2.84, -11.7, -6.6, -3.1], "RPBE": [1.86, 1.86, -1.2, 2.1, 4.3], "log10_prefactor": 18.4}, {"step": "AlCl3* → AlCl2* + Cl*", "times": "8", "rev-vdW-DF2": [0.48, 0.54, 7.5, 8.5, 9.2], "r²SCAN+rVV10": [0.56, 0.63, 6.5, 7.7, 8.5], "optB88-vdW": [0.5, 0.54, 7.5, 8.5, 9.2], "RPBE": [0.39, 0.44, 8.5, 9.3, 9.9], "bonds_at_the_saddle": "Al–Cl 5.23 Å", "log10_prefactor": 13.2}, {"step": "AlCl2* → AlCl* + Cl*", "times": "8", "rev-vdW-DF2": [0.51, 0.51, 7.3, 8.2, 8.9], "r²SCAN+rVV10": [0.61, 0.61, 6.5, 7.7, 8.4], "optB88-vdW": [0.49, 0.49, 7.4, 8.3, 8.9], "RPBE": [0.45, 0.48, 7.5, 8.4, 9.0], "bonds_at_the_saddle": "Al–Cl 3.12 Å", "log10_prefactor": 12.7}, {"step": "AlCl* → Al* + Cl*", "times": "8", "rev-vdW-DF2": [-0.28, 0.15, 11.1, 11.4, 11.6], "r²SCAN+rVV10": [-0.22, 0.24, 10.2, 10.6, 10.9], "optB88-vdW": [-0.26, 0.16, 11.0, 11.3, 11.5], "RPBE": [-0.26, 0.11, 11.5, 11.7, 11.9], "bonds_at_the_saddle": "Al–Cl 2.26 Å", "log10_prefactor": 12.7}, {"step": "2 Ta(s) + Al* → Ta2Al(s)", "times": "4/3", "reaction_energy_eV": {"rev-vdW-DF2": -0.96, "r²SCAN+rVV10": -1.23, "optB88-vdW": -0.92, "RPBE": -1.01}}, {"step": "1/5 Ta2Al(s) + Al* → 2/5 Al3Ta(s)", "times": "20/3", "reaction_energy_eV": {"rev-vdW-DF2": -0.61, "r²SCAN+rVV10": -0.75, "optB88-vdW": -0.59, "RPBE": -0.6}}]}, {"dose": "H2", "sum": "7 H2(g) + 14 Cl* → 14 HCl(g)", "steps": [{"step": "H2(g) → H2*", "times": "7", "rev-vdW-DF2": [-0.06, 0.0, 5.8, 5.7, 5.7], "r²SCAN+rVV10": [-0.05, 0.0, 5.8, 5.7, 5.7], "optB88-vdW": [-0.07, 0.0, 5.8, 5.7, 5.7], "RPBE": [0.01, 0.01, 5.8, 5.7, 5.7]}, {"step": "H2* → 2 H*", "times": "7", "rev-vdW-DF2": [0.18, 1.0, 0.3, 1.9, 3.0], "r²SCAN+rVV10": [0.15, 1.01, 0.1, 1.8, 3.0], "optB88-vdW": [0.17, 1.03, -0.1, 1.6, 2.8], "RPBE": [0.28, 1.08, -0.6, 1.2, 2.5], "bonds_at_the_saddle": "H–H 1.22 Å", "log10_prefactor": 10.7}, {"step": "Cl* + H* → HCl*", "times": "14", "rev-vdW-DF2": [1.28, 1.43, -1.0, 1.6, 3.4], "r²SCAN+rVV10": [1.33, 1.48, -1.6, 1.1, 3.0], "optB88-vdW": [1.34, 1.52, -2.0, 0.7, 2.7], "RPBE": [1.14, 1.4, -0.7, 1.8, 3.6], "bonds_at_the_saddle": "Cl–H 1.48 Å", "log10_prefactor": 14.1}, {"step": "HCl* → HCl(g)", "times": "14", "rev-vdW-DF2": [0.28, 0.28, 11.2, 11.6, 11.9], "r²SCAN+rVV10": [0.27, 0.27, 11.3, 11.7, 11.9], "optB88-vdW": [0.3, 0.3, 11.0, 11.4, 11.7], "RPBE": [0.05, 0.05, 13.0, 13.1, 13.1], "log10_prefactor": 14.1}]}]}, "competing_reactions": {"fastest_steps_of_each_reactant_and_ligand": {"Ta(CH3O)5*": [{"step": "Ta(CH3O)5* → Ta(CH3O)4* + CH3O*", "values": "as above"}, {"step": "Ta(CH3O)5* + H* → Ta(CH3O)4* + CH3OH*", "rev-vdW-DF2": [0.65, 1.67, -4.0, -0.9, 1.2], "r²SCAN+rVV10": [1.83, -5.6, -2.3, 0.0], "optB88-vdW": [0.75, 1.78, -5.0, -1.8, 0.5], "RPBE": [0.6, 1.83, -5.6, -2.3, 0.1], "bonds_at_the_saddle": "Ta–O 3.76 Å, O–H 1.35 Å", "log10_prefactor": 13.8}, {"step": "Ta(CH3O)5* → Ta(CH3O)5(g)", "rev-vdW-DF2": [3.4, 3.4, -14.8, -8.7, -4.4], "r²SCAN+rVV10": [3.8, 3.8, -19.1, -12.2, -7.4], "optB88-vdW": [3.54, 3.54, -16.4, -10.0, -5.5], "RPBE": [1.38, 1.38, 6.7, 9.0, 10.7], "log10_prefactor": 21.1}], "AlCl3*": [{"step": "AlCl3* → AlCl2* + Cl*", "values": "as above"}, {"step": "AlCl3* → AlCl3(g)", "rev-vdW-DF2": [2.32, 2.32, -7.3, -3.2, -0.4], "r²SCAN+rVV10": [2.44, 2.44, -8.6, -4.3, -1.3], "optB88-vdW": [2.3, 2.3, -7.2, -3.1, -0.3], "RPBE": [1.45, 1.45, 1.9, 4.4, 6.1], "log10_prefactor": 17.1}], "H2*": [{"step": "H2* → H2(g)", "rev-vdW-DF2": [0.06, 0.06, 11.6, 11.5, 11.5], "r²SCAN+rVV10": [0.05, 0.05, 11.6, 11.5, 11.5], "optB88-vdW": [0.07, 0.07, 11.5, 11.4, 11.4], "RPBE": [-0.01, 0.0, 12.3, 12.1, 12.0], "log10_prefactor": 12.0}, {"step": "H2* → 2 H*", "values": "as above"}], "CH3O*": [{"step": "CH3O* → CH3* + O*", "rev-vdW-DF2": [-0.79, 1.54, -1.3, 1.4, 3.3], "r²SCAN+rVV10": [-0.79, 1.52, -1.2, 1.5, 3.4], "optB88-vdW": [-0.89, 1.45, -0.4, 2.1, 3.9], "RPBE": [-0.74, 1.53, -1.3, 1.4, 3.3], "bonds_at_the_saddle": "C–O 2.21 Å", "log10_prefactor": 14.9}, {"step": "CH3O* → HCHO* + H*", "rev-vdW-DF2": [1.21, 1.88, -6.5, -3.3, -1.0], "r²SCAN+rVV10": [1.3, 1.95, -7.2, -3.9, -1.5], "optB88-vdW": [1.22, 1.97, -7.4, -4.0, -1.6], "RPBE": [1.45, 2.13, -9.1, -5.4, -2.9], "bonds_at_the_saddle": "C–H 1.49 Å", "log10_prefactor": 13.3}]}, "the_precursor_alone": {"about": "One dose and purge of the precursor on the clean face at 400 °C, in rev-vdW-DF2's simulation.", "gases_given_off_less_taken_up_per_nm2": {"CH3(g)": 20, "Ta(CH3O)5(g)": -4.3, "H2(g)": 1.1, "C2H2(g)": 0.61, "CH4(g)": 0.14, "CH3OH(g)": 0.036}, "left_on_each_nm2": {"O*": 22, "Al*": 0.23}, "one_of_its_routes": "1/5 Al3Ta(s) + Ta(CH3O)5(g) → 3/5 Ta2Al(s) + 5 CH3(g) + 5 O*", "steps": [{"step": "Ta(CH3O)5(g) → Ta(CH3O)5*", "values": "as above"}, {"step": "Ta(CH3O)5* → Ta(CH3O)4* + CH3O*", "values": "as above"}, {"step": "Ta(CH3O)4* → Ta(CH3O)3* + CH3O*", "values": "as above"}, {"step": "Ta(CH3O)3* → Ta(CH3O)2* + CH3O*", "values": "as above"}, {"step": "Ta(CH3O)2* → Ta(CH3O)* + CH3O*", "values": "as above"}, {"step": "Ta(CH3O)* → Ta* + CH3O*", "values": "as above"}, {"step": "CH3O* → CH3* + O*", "times": "5", "values": "as above"}, {"step": "CH3* → CH3(g)", "times": "5", "rev-vdW-DF2": [2.13, 2.13, -6.2, -2.5, 0.1], "r²SCAN+rVV10": [1.94, 1.94, -4.2, -0.8, 1.5], "optB88-vdW": [2.14, 2.14, -6.3, -2.6, 0.0], "RPBE": [1.8, 1.8, -2.7, 0.4, 2.6], "log10_prefactor": 16.2}, {"step": "Ta* → Ta(s)", "values": "as above"}, {"step": "2/5 Al3Ta(s) → 1/5 Ta2Al(s) + Al*", "times": "1/2", "reaction_energy_eV": {"rev-vdW-DF2": 0.61, "r²SCAN+rVV10": 0.75, "optB88-vdW": 0.59, "RPBE": 0.6}}, {"step": "2 Ta(s) + Al* → Ta2Al(s)", "times": "1/2", "values": "as above"}]}, "by_thermodynamics": {"about": "Each reactant's most favourable overall reaction by itself or with the film, whatever its rate, among the calculated solids and this network's gases, by rev-vdW-DF2's free energy at 300 °C.", "Ta(CH3O)5": {"reaction": "2 Al3Ta(s) + Ta(CH3O)5(g) → 5/3 Al2O3(s) + 2/3 Al4C3(s) + 3 TaC(s) + 15/2 H2(g)", "electronic energy, and free energy at 200, 300 and 400 °C with each gas at 1 bar, in eV": {"rev-vdW-DF2": [-13.99, -18.22, -18.75, -19.29], "r²SCAN+rVV10": [-14.69, -18.92, -19.45, -19.99], "optB88-vdW": [-15.02, -19.25, -19.78, -20.33], "RPBE": [-9.4, -13.63, -14.15, -14.7]}, "agreement": "The functionals agree on the sign at 300 °C, where they differ by up to 5.63 eV, or 31% of its mean size."}, "AlCl3": {"reaction": "AlCl3(g) → 1/2 [AlCl3]2(g)", "electronic energy, and free energy at 200, 300 and 400 °C with each gas at 1 bar, in eV": {"rev-vdW-DF2": [-0.63, -0.22, -0.14, -0.06], "r²SCAN+rVV10": [-0.72, -0.3, -0.23, -0.15], "optB88-vdW": [-0.65, -0.24, -0.16, -0.08], "RPBE": [-0.46, -0.05, 0.03, 0.11]}, "agreement": "The functionals disagree on the sign at 300 °C, where they differ by up to 0.26 eV, or 186% of its mean size."}, "H2": "none"}, "decomposition_in_the_gas": {"method": "Single points in Gaussian bases in our DFT code, on PBE0-D3(BJ) structures, for the single steps that a search with the learned potential OrbMol-v2 found likeliest. Saddles have transition-state theory's rates, and bonds that break without one a ceiling, from rejoining at every collision. The rates are for 10 Pa of the vapour in 100 Pa of N2, and are forward ones alone, so less is lost where the products rejoin. Surfaces, chains and routes of several steps aren't counted, and can be far faster. Against 5 measured rates of silanes' and aluminium alkyls' eliminations at high pressure, the rates were off by a mean factor of 18.1 in ωB97M-V, 19.8 in PBE0-D3(BJ) and 86.0 in r²SCAN-D4. As free-energy barriers, in ωB97M-V, 8 differences between them of over 0.2 eV (0.68 on average) were 29% off, and 100% had the right sign. So ωB97M-V missed our pass mark (tenfold, with differences under 50% off and 85% right in sign). No transition metal's rate was checked, nor the slowing at low pressure. These rates aren't in the simulation.", "Ta(CH3O)5": {"fastest_at_400_°C": "Ta(CH3O)5 → Ta(CH3O)3(HCHO) + CH3OH", "doubts": ["Some of these results are doubtful; see the notes after them."], "log10 of the calculated channels' forward rate per second at 200, 300 and 400 °C": {"ωB97M-V": [-10.2, -5.4, -2.7], "PBE0-D3(BJ)": [-8.1, -4.4, -1.9], "r²SCAN-D4": [-7.9, -4.2, -1.7], "ωB97M(2)": [-10.1, -5.1, -2.4], "CCSD(T)": [-10.1, -5.3, -2.6]}, "notes_on_the_results": {"doubts": ["The total lacks Ta(CH3O)5 → TaH(CH3O)4 + HCHO, which has no rate but may be faster.", "The splitting of Ta2(CH3O)10 isn't counted as decomposition. In ωB97M-V, under 0.1% of the formula units in 10 Pa are single Ta(CH3O)5 at 100 °C, and 100% at 400 °C. The total lacks their reactions with each other, and the oligomers' own channels."]}}, "AlCl3": {"fastest_at_400_°C": "AlCl3 → AlCl2 + Cl", "log10 of a ceiling on the calculated channels' forward rate per second at 200, 300 and 400 °C": {"ωB97M-V": [-40.4, -30.4, -24.0], "PBE0-D3(BJ)": [-38.6, -28.8, -22.6], "r²SCAN-D4": [-38.8, -29.1, -22.9], "ωB97M(2)": [-39.3, -29.6, -23.4], "CCSD(T)": [-39.3, -29.6, -23.4]}, "notes_on_the_results": {"doubts": ["The splitting of Al2Cl6 isn't counted as decomposition. In ωB97M-V, 0.134% of the formula units in 10 Pa are single AlCl3 at 100 °C, and 99.8% at 400 °C. The total lacks their reactions with each other, and the oligomers' own channels."]}}, "H2": {"fastest_at_400_°C": "H2 → 2 H", "log10 of a ceiling on the calculated channels' forward rate per second at 200, 300 and 400 °C": {"ωB97M-V": [-39.8, -31.6, -25.8], "PBE0-D3(BJ)": [-38.0, -30.1, -24.5], "r²SCAN-D4": [-39.4, -31.3, -25.6], "ωB97M(2)": [-39.8, -31.6, -25.8], "CCSD(T)": [-40.2, -31.9, -26.1]}}}}, "simulated_growth": {"about": "Simulated every 25 °C. Growth is the metal's atoms a nm² in the last cycle, and counts from 0.15. It's unlimited, as in chemical vapour deposition, if it's over 30 or if a dose of the precursor by itself still deposits over a quarter as much after 200 to 1,900 s of it, on the shared steps, which lack any traps or routes that this cycle's add. That deposit may then still be changing, by tenfold or more. What one reactant deposits otherwise is named at about that share, and etching is a net loss of the metal. Such rates assume an endless supply of gas. Self-limited growth needn't be saturated, since the cycle may clear the residues that stop a reactant by itself. A window is where growth is self-limited, the metal's share of the deposit is within 9 at.% of the film's, the precursor doesn't go on depositing with its residues, and no foreign solid is named. One is named only if it's favoured at the end of every dose (in unlimited growth, of the precursor's), among the elements and the incomplete set of compounds, nearly all binary, that were calculated. The face also has to hold over one atom a nm² of each of its foreign elements, even if only in whole ligands, so a solid may be favoured within a window too. Of several, the one that gains most for each of its atoms is named, though another may be more stable. All four functionals put every checked deposition from a halide, a carbonyl or RuO4 too far uphill, by about half of its enthalpy's mean size, so a lack of growth, or etching, may be false even where they agree.", "doubt": "The precursor's carbon has no sink in the model's main runs, so any that stays shuts the face, and limits the growth by assumption. A lack of deposition by the precursor alone, or a window's upper end, is therefore no sign that it's stable. In the other limit, if its carbon can also become graphite with no barrier, which may be too easy, the precursor alone still stops up to 650 °C in rev-vdW-DF2. Other residues, or fragments that don't reach bare C, can still shut the face, so that is no sign of stability either. Near or below the simulated amounts of Cl* and O*, DFT's layers rebuild the face or react, so their saturation is unsure, and a real face may go on reacting.", "rev-vdW-DF2": {"outcomes": {"50 to 100 °C": "no growth of Al3Ta, with solid Al2O3 favoured", "125 to 200 °C": "no growth of Al3Ta, with solid TaC favoured", "225 °C": "no growth of Al3Ta", "250 °C": "no growth of Al3Ta, with solid Ta2O5 favoured", "275 to 350 °C": "no growth of Al3Ta, with solid Al2O3 favoured", "375 to 450 °C": "no growth of Al3Ta, with solid Ta2O5 favoured", "475 to 525 °C": "etching, with solid Ta2O5 favoured", "550 to 575 °C": "etching, with solid Ta2O5 favoured; a dose converts or removes nearly all of the main solid within reach, so the amounts may depend on that assumed depth", "600 to 650 °C": "etching; a dose converts or removes nearly all of the main solid within reach, so the amounts may depend on that assumed depth"}, "°C": [100, 150, 200, 250, 300, 350, 400], "Ta in a cycle": [0.044, 0, 0.0098, 0, 0.0054, 0, 0], "Al in a cycle": [-0.074, 0, 0, 0, 0, 0, 0], "Ta from the precursor alone, with no sink for its carbon": [0, 0, 0, 0, 0, 0, 0], "Ta from the precursor alone, if its residues can form solids, and its carbon graphite, with no barrier": [0, 0, 0, 0.012, 0, 0, 0], "still_changing_in_the_last_cycle": "75, 125 and 225 °C", "earlier_cycles_that_did_grow_where_the_last_doesn't,_if_ten_or_more": {"100 °C": 30, "125 °C": 35, "150 °C": 18, "175 °C": 15, "200 °C": 13, "225 °C": 11, "250 °C": 12, "275 °C": 10, "300 °C": 17}, "C left in broken ligands by its first dose": [0, 0, 0, 0.073, 0.1, 0, 0], "at_400_°C_where_the_cycles_give_no_growth": {"left_on_each_nm2": {"O*": 22, "Cl*": 3.4}}}, "r²SCAN+rVV10": {"outcomes": {"50 to 125 °C": "no growth of Al3Ta, with solid Al2O3 favoured", "150 to 250 °C": "no growth of Al3Ta, with solid TaC favoured", "275 to 525 °C": "no growth of Al3Ta, with solid Al2O3 favoured", "550 to 575 °C": "no growth of Al3Ta, with solid Ta2O5 favoured", "600 to 625 °C": "etching, with solid Ta2O5 favoured", "650 °C": "etching, with solid Ta2O5 favoured; a dose converts or removes nearly all of the main solid within reach, so the amounts may depend on that assumed depth"}, "°C": [100, 150, 200, 250, 300, 350, 400], "Ta in a cycle": [0, 0.01, 0.0088, 0.018, 0, 0.033, 0], "Al in a cycle": [-0.016, -0.0061, 0, 0, 0, -0.031, -0.047], "Ta from the precursor alone, with no sink for its carbon": [0, 0, 0, 0.0065, 0, 0, 0], "Ta from the precursor alone, if its residues can form solids, and its carbon graphite, with no barrier": [0, 0, 0, 0.0065, 0, 0, 0], "still_changing_in_the_last_cycle": "150, 350 and 400 °C", "where_the_film_loses_almost_only_Al,_which_can't_last": "100 and 375 °C", "earlier_cycles_that_did_grow_where_the_last_doesn't,_if_ten_or_more": {"175 °C": 16, "200 °C": 32, "225 °C": 19, "250 °C": 14, "275 °C": 11, "325 °C": 10, "350 °C": 16}, "C left in broken ligands by its first dose": [0, 0, 0, 0, 0, 0, 0], "at_400_°C_where_the_cycles_give_no_growth": {"left_on_each_nm2": {"O*": 22, "Cl*": 0.71}}}, "optB88-vdW": {"outcomes": {"50 to 75 °C": "no growth of Al3Ta, with solid Al2O3 favoured", "100 °C": "no growth of Al3Ta", "125 to 200 °C": "no growth of Al3Ta, with solid TaC favoured", "225 to 250 °C": "no growth of Al3Ta, with solid Ta2O5 favoured", "275 to 325 °C": "no growth of Al3Ta, with solid Al2O3 favoured", "350 to 450 °C": "no growth of Al3Ta, with solid Ta2O5 favoured", "475 to 525 °C": "etching, with solid Ta2O5 favoured", "550 °C": "etching, with solid Ta2O5 favoured; a dose converts or removes nearly all of the main solid within reach, so the amounts may depend on that assumed depth", "575 to 650 °C": "etching; a dose converts or removes nearly all of the main solid within reach, so the amounts may depend on that assumed depth"}, "°C": [100, 150, 200, 250, 300, 350, 400], "Ta in a cycle": [0.016, 0, 0.015, 0, 0, 0, -0.01], "Al in a cycle": [0, 0, 0, 0, 0, 0, -0.03], "Ta from the precursor alone, with no sink for its carbon": [0, 0, 0, 0, 0, 0, 0], "Ta from the precursor alone, if its residues can form solids, and its carbon graphite, with no barrier": [0, 0, 0, 0, 0, 0, 0], "still_changing_in_the_last_cycle": "75 to 100 °C", "earlier_cycles_that_did_grow_where_the_last_doesn't,_if_ten_or_more": {"100 °C": 24, "125 °C": 24, "150 °C": 16, "175 °C": 14, "200 °C": 12, "225 °C": 10, "250 °C": 11, "300 °C": 10}, "C left in broken ligands by its first dose": [0, 0, 0.012, 0.09, 0.99, 0.0056, 0], "at_400_°C_where_the_cycles_give_no_growth": {"left_on_each_nm2": {"O*": 22, "Cl*": 6.4}}}, "RPBE": {"outcomes": {"50 to 100 °C": "no growth of Al3Ta, with solid Al2O3 favoured", "125 to 175 °C": "no growth of Al3Ta, with solid TaC favoured", "200 to 275 °C": "no growth of Al3Ta, with solid Al2O3 favoured", "300 to 400 °C": "no growth of Al3Ta, with solid Ta2O5 favoured", "425 to 475 °C": "etching, with solid Ta2O5 favoured", "500 °C": "etching, with solid Ta2O5 favoured; a dose converts or removes nearly all of the main solid within reach, so the amounts may depend on that assumed depth", "525 to 650 °C": "etching; a dose converts or removes nearly all of the main solid within reach, so the amounts may depend on that assumed depth"}, "°C": [100, 150, 200, 250, 300, 350, 400], "Ta in a cycle": [0, 0.026, 0.054, 0.0063, 0, 0, -0.1], "Al in a cycle": [0, -0.044, -0.07, -0.01, 0, -0.012, -0.31], "Ta from the precursor alone, with no sink for its carbon": [0, 0, 0.016, 0.0074, 0, 0, 0], "Ta from the precursor alone, if its residues can form solids, and its carbon graphite, with no barrier": [0, 0, 0.017, 0.023, 0.0098, 0.0095, 0.0097], "still_changing_in_the_last_cycle": "175 to 225, 300 and 350 °C", "C left in broken ligands by its first dose": [0, 0, 0.23, 0.34, 0, 0, 0], "at_400_°C_where_the_cycles_give_no_growth": {"left_on_each_nm2": {"O*": 12, "Cl*": 3.7}}}, "rev-vdW-DF2, if every adsorbate crowds every other": {"50 °C": "no growth of Al3Ta, with solid Al2O3 favoured", "75 to 200 °C": "no growth of Al3Ta", "225 to 300 °C": "no growth of Al3Ta, with solid Al2O3 favoured", "325 to 650 °C": "no growth of Al3Ta, with solid Ta2O5 favoured"}, "rev-vdW-DF2, if a metal atom can join or leave the film with one halogen, as at a kink": {"50 to 100 °C": "no growth of Al3Ta, with solid Al2O3 favoured", "125 to 200 °C": "no growth of Al3Ta, with solid TaC favoured", "225 to 325 °C": "no growth of Al3Ta, with solid Al2O3 favoured", "350 to 400 °C": "etching, with solid Al2O3 favoured", "425 °C": "etching, with solid Ta2O5 favoured; a dose converts or removes nearly all of the main solid within reach, so the amounts may depend on that assumed depth", "450 to 650 °C": "etching; a dose converts or removes nearly all of the main solid within reach, so the amounts may depend on that assumed depth"}}, "one_simulated_cycle": {"about": "Cycle 100 of rev-vdW-DF2's simulation at 400 °C, on each nm². Only the largest amounts are given.", "doses": [{"dose": "Ta(CH3O)5", "gases_given_off_less_taken_up": {}, "left_after_its_purge": {"O*": 22, "Cl*": 3.4}, "change_in_solids": {}}, {"dose": "AlCl3", "gases_given_off_less_taken_up": {"AlCl(g)": 0.27, "AlCl3(g)": -0.24, "[AlCl3]2(g)": -0.013}, "left_after_its_purge": {"O*": 22, "Cl*": 4.0}, "change_in_solids": {}}, {"dose": "H2", "gases_given_off_less_taken_up": {"HCl(g)": 0.54, "H2(g)": -0.27}, "left_after_its_purge": {"O*": 22, "Cl*": 3.4}, "change_in_solids": {}}]}, "simulated_window_up_to_400_°C": {"rev-vdW-DF2": "none", "r²SCAN+rVV10": "none", "optB88-vdW": "none", "RPBE": "none", "agreement": "No functional has one.", "rev-vdW-DF2, if every adsorbate crowds every other": "none", "rev-vdW-DF2, if a metal atom can join or leave the film with one halogen, as at a kink": "none"}}